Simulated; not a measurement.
{"formula": "Co3ZnIn2", "space_group": "P4/mmm", "property": "Bader charges", "method": {"name": "r²SCAN, with Bader's analysis of the density", "program": "our DFT code", "known_error": "In our tests on over 100 crystals, our DFT code's and VASP's mean charges of an element differed by 0.01 e in the median, and by about 0.3 e at most, in perchlorates, where our DFT code's match a calculation with all the electrons."}, "notes": ["Sites are numbered by element in the order of the structure's list, and are given only where an element's atoms differ by 0.05 e or more.", "A Bader charge is not an oxidation state: in a salt it's usually smaller, and in an alloy it also counts how the atoms share the space.", "Our own script averages the atoms' charges, and gives any maximum of the density on a bond between two like atoms of a non-metal or metalloid to those atoms.", "Electrons between the atoms, as in an electride, count as an atom's unless the density has a maximum there.", "The remaining notes are on the crystal's structure and ground state.", "r²SCAN puts the magnetic metals Cr, Fe and Co too low in energy beside many of their compounds, so one that has been made can seem unstable, most of all where that element is among its competing phases.", "r²SCAN can give a metal moments that are too large, or that the real one lacks, and can choose the wrong order."], "caution": "The crystal's structure or ground state is in some doubt; see the notes after the results.", "values": {"mean_charges_e": {"Co": -0.21, "Zn": 0.09, "In": 0.27}, "charges_of_unlike_sites_e": {"Co1": -0.31, "Co2": -0.16}, "mean_basin_volumes_Å3": {"Co": 13.5, "Zn": 12.5, "In": 16.3}}, "structure": {"cell": {"a": 3.087, "c": 8.976}, "sites": [["Co", "1a", 0, 0, 0], ["Co", "2g", 0, 0, 0.3512], ["Zn", "1d", 0.5, 0.5, 0.5], ["In", "2h", 0.5, 0.5, 0.1753]], "relaxed_in": "r²SCAN", "starting_structure": "a guess, made by putting other elements into a known structure and scaling its cell"}, "ground_state": {"method": "r²SCAN", "program": "our DFT code", "energy_above_hull_meV_per_atom": 190, "magnetic_order": "antiferromagnetic"}, "notes_on_the_results": {"notes": ["The remaining notes are on the crystal's structure and ground state.", "In its magnetic order, a distortion strains the crystal by up to 1.9%, which is averaged out in the structure that is given."]}, "run_times": {"this_property": ["Our DFT code, r²SCAN single point with Bader charges (12 atoms, 528 k-points, spin-polarised): 50 s on 16 vCPUs (AMD EPYC)."]}}